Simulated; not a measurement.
{"film": "amorphous In–Ga oxide (In:Ga = 1:1)", "defect": "an oxygen vacancy", "method": "Plane-wave PAW DFT in VASP 6.6.1, with the potentials In_d, Ga_d_GW, Zn, O and H, at 450 eV, in a periodic amorphous cell of about 72 metal atoms, made self-consistent at the one k-point (¼, ¼, ¼). Each run begins with a rough one in PBEsol, which in a charged cell gives a BRMIX warning, as it starts from neutral atoms. Every run is a single point at a structure that r²SCAN relaxed in our DFT code, in a cell that a learned potential had quenched. A defect's structure is a minimum from a search about one site. It needn't be the lowest there, nor its charge the stable one. The cell has one defect for about 100 O, and a uniform background cancels any charge. Its O are matched to the perfect film's by the least movement, which also names any vacant site, and a distance from the defect is from the nearest of that site and its H. r²SCAN and LAK are meta-GGAs, and HSE06 is a screened hybrid. A quadrupole coupling, as NMR sees it, is C_Q = eQV_zz/h, where V_zz is the largest principal value in size of the electric field gradient at the nucleus, with the atoms at rest and no spin. η is that tensor's asymmetry, from 0 to 1, and near 1 the sign of C_Q means little. Q is 2.85783 for ²H, −25.58 for ¹⁷O, 772 for ¹¹⁵In, 107 for ⁷¹Ga and 122 for ⁶⁷Zn, in mb (Pyykkö, Mol. Phys. 116, 1328, 2018), the last good to 8%. The cores are frozen, so their polarisation is left out. The atoms described are any H, any hydroxyl's O, the nearest metal to any H on metal and, where electrons are trapped, the nearby metal or pair of metals whose spheres gain most s electrons in r²SCAN. Beside an H, those must also match the metals that hold the electrons in our DFT code. If that leaves no O or no metal, the most changed one is added, which is that within 4 Å whose 1s level the defect moves most, up or down. In, Ga and Zn count as bonded to O within 2.65, 2.35 and 2.5 Å, and to H within 2.45, 2.2 and 2.25, and H to O within 1.3.", "film's_making": "The film is modelled by 8 cubic, periodic and stoichiometric cells of 180 atoms, with no surface and no hydrogen of their own. A learned potential cooled each from a melt, at 10 K/ps from 1,900 to 700 K, at no pressure. r²SCAN relaxed the cells to zero pressure, though a cube keeps a shear stress of about 1 GPa, and aged them: it put a vacancy (neutral, and +2) or a proton at each O, or a hydride beside each metal atom, relaxed, undid that and relaxed again, and kept any form that was over 0.04 eV lower with no O–O or metal–metal bond. A wider search can still find lower ones. A sputtered or ALD film isn't made so, and its structure may differ.", "known_errors": "Against PySCF's r²SCAN with all electrons in 11 small molecules, the gradients at In, Ga and Zn were on average 10 to 12% too small with the usual potentials, and 2 to 4% with semicore ones, which free the next s and p shells. With either they were about 4% too small at O, and 3% too large at H. In four cells of amorphous InGaZnO₄, semicore potentials raised In's by 10%, Ga's by 9% and Zn's by 4%. No value here is corrected for that. In five defects' cells with the usual potentials, a cutoff of 600 eV or four k-points moved an element's in r²SCAN by under 1% on average. No larger cell was tried, and no second code has repeated a film.", "lab_check": "Against seven measured couplings of Zn, Ga and O in crystalline oxides and hydroxides, r²SCAN's median miss was 20%, which misses our bar of 15%, LAK's 20% and HSE06's 18%. r²SCAN's were 20 to 26% too small at three Ga, 43% at the one Zn, and up to 17% too large at three O. With semicore potentials, which we tried afterwards, its median miss was 18%. We found none at In or H, or in a film.", "series": "Quadrupole couplings: oxygen vacancies in amorphous In–Ga oxide (In:Ga = 1:1)", "cell": {"name": "cell 4, site 108", "atoms_with_no_defect": "In36 Ga36 O108", "side_Å": 13.31, "film's_density_g/cm³": 6.02}, "charge": "+2", "metals_about_the_vacant_site_in_the_perfect_film": "In4", "atoms_within_4_Å_of_the_defect_or_described_below,_by_their_numbers_in_this_cell,_xyz_in_Å": "the vacant site: 0.00 0.00 0.00; O 132: -1.17 0.77 1.46; O 79: 1.08 -1.74 -0.06; O 163: 0.45 1.52 -1.33; In 18: 0.39 -0.73 1.90; In 1: 2.05 0.08 -0.91; O 158: 2.09 0.39 1.20; In 33: -1.23 2.17 -0.04; In 22: -0.28 -2.14 -1.59; O 165: 1.30 -1.01 -2.73; O 177: -2.19 -1.41 -2.04; O 108: -1.08 -2.27 2.17; O 112: -2.65 1.58 -1.51; Ga 40: 0.18 1.98 -3.10; Ga 36: -2.48 0.28 -2.77; O 94: 0.03 0.35 3.72; Ga 66: -1.45 1.38 3.30; O 152: -1.38 -3.65 -0.41; Ga 65: 3.02 1.82 1.77; Ga 64: 2.36 -3.16 0.21", "nuclei": [{"nucleus": "¹⁷O of atom 79", "is": "the most changed O within 4 Å", "neighbours_(and_how_many_O_each_metal_has)": "Ga at 1.93 Å (4 O), In at 2.08 Å (5 O), In at 2.22 Å (6 O), In at 2.32 Å (6 O)", "from_the_defect_Å": 2.05, "in_the_perfect_film": "Ga at 1.84 Å (4 O), In at 2.08 Å (6 O), In at 2.23 Å (7 O), In at 2.37 Å (6 O)", "moved_from_there_Å": 0.46, "in_the_perfect_film_in_r²SCAN": {"C_Q_MHz": -2.48, "η": 0.83}, "C_Q_MHz": {"r²SCAN": 2.95, "LAK": 2.86, "HSE06": 2.98}, "η": {"r²SCAN": 0.91, "LAK": 0.98, "HSE06": 0.86}}, {"nucleus": "⁷¹Ga of atom 64", "is": "the most changed metal within 4 Å", "neighbours": "O at 1.81, 1.82, 1.87 and 1.93 Å; nearest metal Ga at 2.91 Å", "from_the_defect_Å": 3.95, "in_the_perfect_film": "O at 1.81, 1.82, 1.84 and 1.85 Å; nearest metal Ga at 2.99 Å", "moved_from_there_Å": 0.37, "in_the_perfect_film_in_r²SCAN": {"C_Q_MHz": 12.8, "η": 0.34}, "C_Q_MHz": {"r²SCAN": 14.5, "LAK": 14.5, "HSE06": 15.1}, "η": {"r²SCAN": 0.91, "LAK": 0.9, "HSE06": 0.88}}], "other_atoms_within_4_Å": {"columns": "the atom (and its neighbours), its distance from the defect in Å, C_Q in MHz in the perfect film in r²SCAN, the same here in r²SCAN, LAK and HSE06, and η here in r²SCAN", "rows": ["O 132 (In2Ga) 2.02 5.12 5.92 5.50 6.16 0.13", "O 163 (In2Ga, was In3Ga) 2.07 2.96 4.83 4.44 5.13 0.26", "In 18 (6 O) 2.07 -175 104 103 111 0.61", "In 1 (6 O, was 7 O) 2.24 -187 -82 -81 -84 0.48", "O 158 (In2Ga, was In3Ga) 2.44 4.00 -4.44 -4.14 4.73 0.99", "In 33 (5 O) 2.50 239 212 211 223 0.93", "In 22 (5 O, was 6 O) 2.68 -269 -163 -159 -172 0.23", "O 165 (In4) 3.19 4.45 3.83 3.61 4.01 0.51", "O 177 (InGa2) 3.30 6.42 6.33 5.89 6.57 0.33", "O 108 (In2Ga) 3.32 5.23 4.59 4.27 4.82 0.34", "O 112 (In2Ga) 3.43 4.67 4.79 4.35 5.05 0.41", "Ga 40 (4 O) 3.69 14.2 13.3 13.3 14.0 0.67", "Ga 36 (4 O) 3.73 -12.1 -6.9 -6.9 -7.3 0.13", "O 94 (InGa2) 3.74 5.84 4.45 4.10 4.68 0.60", "Ga 66 (5 O) 3.86 -14.7 -13.1 -13.1 -13.6 0.58", "O 152 (In2Ga, was In3Ga) 3.92 3.15 3.64 3.52 3.77 0.77", "Ga 65 (4 O, was 5 O) 3.94 -19.2 -20.0 -20.0 -20.8 0.58"]}, "run_times": ["r²SCAN ground state, with core levels and field gradients, in VASP, 2 runs (179 to 180 atoms): 787 to 800 s each on 16 vCPUs (AMD EPYC).", "LAK ground state, with core levels and field gradients, in VASP (179 atoms): 905 s on 16 vCPUs (AMD EPYC).", "HSE06 ground state, with core levels and field gradients, in VASP (179 atoms): 3,363 s on 16 vCPUs (AMD EPYC)."]}